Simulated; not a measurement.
{"formula": "InGa3As4", "space_group": "P-43m", "property": "dielectric response", "method": {"name": "r²SCAN perturbation theory for the field, and r²SCAN+rVV10 finite displacements for the vibrations, at 0 K", "program": "dft", "known_error": "In our tests against measurements, in r²SCAN, electronic permittivities of main-group and closed-shell compounds were typically 4% too high (65 crystals), and static ones under 20 were 4% off (85, mostly measured at room temperature)."}, "notes": ["In our tests on crystals that have gaps under 1.5 eV and no Pb or Bi, the electronic permittivity was up to 40% off.", "The indices and the reflectance, at normal incidence, hold well below the gap and above the vibrations, and the polarisability is by Clausius and Mossotti's relation.", "Tensors have x along a and y in the plane of a and b, and a Born tensor is that of the atom at its site's listed position, with a row for each direction of the field.", "The listed frequencies are harmonic, at Γ and transverse, with each degenerate set given once. Stability away from Γ wasn't calculated.", "The static permittivity is for a cell that keeps its shape, so it leaves out any part from a piezoelectric strain."], "caution": "Some of these results are doubtful; see the notes after them.", "structure": {"cell": {"a": 5.757}, "sites": [["In", "1a", 0, 0, 0], ["Ga", "3c", 0, 0.5, 0.5], ["As", "4e", 0.2596, 0.2596, 0.2596]], "relaxed_in": "r²SCAN+rVV10", "starting_structure": "an ordered model of a disordered alloy, made by putting other elements into a structure from the Materials Project or the Crystallography Open Database and relaxing it with the learned potential PET-OMat"}, "values": {"static_permittivity": 14.3, "electronic_permittivity": 12.0, "ionic_permittivity": 2.25, "refractive_index": 3.47, "principal_refractive_indices": [3.471, 3.471, 3.471], "birefringence": 0.0, "reflectance_below_the_gap": 0.305, "electronic_polarisability_Å3_per_formula_unit": 35.8, "static_permittivity_tensor": [[14.3, 0, 0], [0, 14.3, 0], [0, 0, 14.3]], "electronic_permittivity_tensor": [[12.0, 0, 0], [0, 12.0, 0], [0, 0, 12.0]], "born_charges_e": [{"site": "In", "mean": 2.35}, {"site": "Ga", "mean": 2.24, "tensor": [[2.49, 0, 0], [0, 2.11, 0], [0, 0, 2.11]]}, {"site": "As", "mean": -2.27, "tensor": [[-2.27, 0.12, 0.12], [0.12, -2.27, 0.12], [0.12, 0.12, -2.27]]}], "infrared_active_frequencies_cm-1": [65, 217, 244, 255], "permittivity_that_each_adds": [0.05, 0.15, 0.11, 1.93], "other_optical_frequencies_cm-1": [78, 212, 225, 237], "highest_polar_longitudinal_frequency_cm-1": 276}, "ground_state": {"method": "r²SCAN+rVV10", "program": "dft", "energy_above_hull_meV_per_atom": 20, "magnetic_order": "none"}, "notes_on_the_results": {"notes": ["The least direct gap is only 0.62 eV in r²SCAN, whose gaps are usually too narrow, so the electronic permittivity and the figures that follow from it may be too large. In our tests r²SCAN's ε∞ was 7% above measurement in GaAs, but 29% in Cu₂O, whose band edge has d states.", "Of the 2.25 that the ions add to the mean permittivity, 1.93 comes from the vibration at 255 cm⁻¹ (kinetic energy 51% Ga and 48% As). The lowest vibration that adds 0.1 or more is at 217 cm⁻¹ (55% Ga, 33% In and 13% As), and adds 0.15. The polar vibrations' mean frequency, weighted by what each adds and taken over inverse squares, is 251 cm⁻¹. That leaves out those under 217 cm⁻¹, which together add only 0.05.", "The lowest optical vibration's kinetic energy is 38% In, 37% As and 25% Ga, and the highest one's 51% Ga and 48% As.", "The remaining notes are on the crystal's structure and ground state.", "At its size, the gap in r²SCAN+rVV10 is typically 20 to 40% too narrow, by our tests, and can be under half the real one."]}, "run_times": {"this_property": ["r²SCAN+rVV10 finite-difference Γ-point phonons with their ground state (8 atoms, 256 k-points): 28 s on 16 vCPUs (AMD EPYC).", "r²SCAN DFPT permittivity and Born charges with their ground state (8 atoms, 256 k-points, 256-point k-mesh for the density and further k-points of its own for the field's response): 20 s on 16 vCPUs (AMD EPYC).", "Together these used 13 vCPU-minutes."]}}